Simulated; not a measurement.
{"formula": "Fe2Ru3Ir7", "space_group": "Fmmm", "property": "relaxed structure and formation energy", "method": {"name": "r²SCAN", "program": "dft", "known_error": "On magnetic metals in our tests, it missed measured formation enthalpies by 0.08 eV per atom and volumes by 2% on average. Its competing phases and elements may have used any of our builds. Put on one zero, their energies agreed within 0.13 meV per atom in nine of ten, but about one magnetic run in fifty ended in another state."}, "notes": ["A learned potential took the relaxation's first steps, and DFT finished it. No distortion of lower symmetry was looked for, except any that an order of spins or orbitals brings, so the crystal may be unstable against one.", "The values with spin–orbit coupling rest on a further run, with no atom moved and the spins started along c. All the others leave it out.", "The hull is built from a list of measured and predicted phases of these elements, in the same method. Most of those were relaxed by a learned potential and then loosely by DFT, which in a few left the potential's cell as it was.", "In our tests the cohesive energies of 22 transition metals missed by 0.4 eV per atom on average, and a compound carries its elements' errors in proportion.", "The states at the Fermi level are averaged over about 0.1 eV.", "A label such as Ru1 counts that element's sites, in the structure's order.", "The formation energy is relative to ferromagnetic bcc Fe, hcp Ru and fcc Ir.", "Our list of phases has no other structure of this formula, so none was compared.", "r²SCAN puts the magnetic metals Cr, Fe and Co too low in energy beside many of their compounds, so one that has been made can seem unstable, most of all where that element is among its competing phases. In our tests, the formation energies of CoSb, Co₂P, Zr₂Co, HfCo₂, FeGe, FeSi and Cr₃Si lay about 0.1 to 0.2 eV per atom above measured ones, but those of Pt's alloys with Cr or Fe (CrPt₃, FePt, FePt₃ and Fe₃Pt) lay about as far below.", "A non-collinear magnetic order, of which none was calculated, may be lower.", "r²SCAN can give a metal moments that are too large, or that the real one lacks, and can choose the wrong order."], "structure": {"cell": {"a": 5.369, "b": 7.614, "c": 16.143}, "sites": [["Fe", "8i", 0, 0, 0.1672], ["Ru", "4a", 0, 0, 0], ["Ru", "8i", 0, 0, 0.3344], ["Ir", "4b", 0, 0, 0.5], ["Ir", "8f", 0.25, 0.25, 0.25], ["Ir", "16j", 0.25, 0.25, 0.0848]], "relaxed_in": "r²SCAN", "before_relaxation": {"source": "a calculated one from the Alexandria database", "space_group": "Fmmm", "cell": {"a": 5.4, "b": 7.667, "c": 16.202}, "sites": [["Fe", "8i", 0, 0, 0.1668], ["Ru", "4a", 0, 0, 0], ["Ru", "8i", 0, 0, 0.3321], ["Ir", "4b", 0, 0, 0.5], ["Ir", "8f", 0.25, 0.25, 0.25], ["Ir", "16j", 0.25, 0.25, 0.0849]]}}, "values": {"formation_energy_eV_per_atom": -0.054, "energy_above_hull_meV_per_atom": 44, "cohesive_energy_eV_per_atom": 6.56, "band_gap_eV": 0.0, "states_at_fermi_level_per_eV_per_atom": 0.83, "unenhanced_sommerfeld_coefficient_mJ_per_K2_per_mol_of_atoms": 1.96, "density_g_per_cm3": 17.72, "volume_Å3_per_atom": 13.75, "magnetic_order": "antiferromagnetic", "kind_of_order_is_decided_in_this_method": true, "net_moment_μB_per_formula_unit": 0.0, "formation_energy_with_spin_orbit_eV_per_atom": -0.06, "band_gap_with_spin_orbit_eV": 0.0, "states_at_fermi_level_with_spin_orbit_per_eV_per_atom": 0.82, "dimensions_of_bonding": 3, "is_polar": false, "nearest_neighbours_Å": {"Ir–Ir": 2.67, "Ru–Ir": 2.67, "Fe–Ir": 2.68}, "neighbours": {"Fe": "8 Ir (4 at 2.68 and 4 at 2.69 Å) and 4 Ru (2 at 2.68 and 2 at 2.70 Å) [cuboctahedron]", "Ru1": "10 Ir (2 at 2.68 and 8 at 2.70 Å) and 2 Fe at 2.70 Å [cuboctahedron]", "Ru2": "9 Ir (5 at 2.67 and 4 at 2.70 Å) and 3 Fe (2 at 2.68 and 1 at 2.70 Å) [cuboctahedron]", "Ir1": "4 Ru (2 at 2.67 and 2 at 2.68 Å) and 8 Ir at 2.70 Å [cuboctahedron]", "Ir2": "4 Ir (2 at 2.67 and 2 at 2.68 Å), 4 Fe at 2.69 Å and 4 Ru at 2.70 Å [cuboctahedron]", "Ir3": "6 Ir at 2.67 to 2.74 Å, 4 Ru (2 at 2.67 and 2 at 2.70 Å) and 2 Fe at 2.68 Å [cuboctahedron]"}, "shortest_distances_of_other_pairs_Å": {"Ru–Ru": 3.79, "Fe–Fe": 3.79}, "lowest_mixture_of_other_formulas": [{"formula": "RuIr", "space_group": "Pmma", "share_of_atoms": 0.417, "formation_energy_eV_per_atom": -0.052, "structure_is_from": "our own calculations"}, {"formula": "FeIr", "space_group": "Pm-3m", "share_of_atoms": 0.333, "formation_energy_eV_per_atom": -0.2, "structure_is_by_analogy": true}, {"formula": "RuIr5", "space_group": "Cmmm", "share_of_atoms": 0.25, "formation_energy_eV_per_atom": -0.038, "structure_is_from": "Alexandria"}], "energy_above_that_mixture_meV_per_atom": 44}, "run_times": {"relaxation_and_ground_state": ["The learned potential PET-OMat, first guess at the structure, which DFT may not use (12 atoms): 10 s on 4 vCPUs (AMD EPYC).", "r²SCAN single point, 5 runs (12 atoms): from 13 s (48 k-points, spin-polarised) to 38 s (189 k-points, spin-polarised, light settings) on 4 vCPUs, summing to 1.9 min.", "r²SCAN single point, 17 runs (spin-polarised): from 11 s (12 atoms, 288 k-points, light settings) to 2.5 min (24 atoms, 480 k-points) on 16 vCPUs, summing to 13 min.", "r²SCAN relaxation, 6 runs (spin-polarised): from 22 s (12 atoms, 256 k-points, 6 steps) to 3.8 min (24 atoms, 120 k-points, 5 steps) on 16 vCPUs, summing to 11 min.", "r²SCAN single point with band energies (48 atoms, 240 k-points, bands at 75 k-points, spin-polarised): 4.1 min on 16 vCPUs (AMD EPYC).", "r²SCAN single point with density of states (48 atoms, 45 k-points, 360-point k-mesh for the density of states, spin-polarised): 1.9 min on 16 vCPUs (Intel Xeon).", "r²SCAN+SOC single point with density of states (48 atoms, 45 k-points, 360-point k-mesh for the density of states): 9.2 min on 16 vCPUs (AMD EPYC).", "Together these used 10 vCPU-hours."]}}